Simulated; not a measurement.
{"formula": "LiAlB14", "space_group": "Imma", "property": "phonon spectrum", "method": {"name": "harmonic phonons by finite displacements in r²SCAN", "program": "The DFT code for the forces and phonopy 4.13 for the interpolation, with our own scripts for the force constants and sums", "known_error": "In our tests of r²SCAN on insulators without moments, the highest optical frequency at Γ, without any longitudinal shift, was typically 1.3% from the measured one (91 crystals) and the entropy at 298 K 1.2% (62), with nine in ten within about 6 and 4%, but one soft polar mode was 30% too low."}, "notes": ["The force constants are from frozen waves at 5 distinct wavevectors, on a superlattice that is at least 11 Å across.", "The LO–TO splitting is from Born charges and ε∞ found by perturbation theory with r²SCAN.", "The sums over the modes are given whether or not the crystal survives to each temperature, and leave out anharmonicity and thermal expansion.", "An instability between the calculated wavevectors could be missed, as could a weak one to a uniform strain.", "The Debye temperature is that of a Debye spectrum with the same mean frequency, and can lie far from the usual one, which rests on the sound waves.", "The dispersion's lines are in the reciprocal axes of the conventional cell, and run from Γ up to the wave that doubles the primitive cell. A point with * is interpolated, which is least sure for the lowest branches, and can make a real mode imaginary. At ζ = 0 the longitudinal modes have their shift for that direction. Only the lowest and the highest modes are listed, and … stands for the rest.", "Wavevectors q are in the reciprocal axes of the conventional cell. After ≡ comes the shortest equivalent one.", "The remaining notes are on the crystal's structure and ground state.", "The gap in r²SCAN is typically 20 to 30% too narrow, by our tests."], "values": {"has_imaginary_modes": false, "highest_frequency_cm-1": 1078, "optical_frequencies_at_gamma_cm-1": [53, 114, 163, 170, 185, 200, 257, 259, 268, 328, 339, 353, 354, 360, 398, 408, 450, 456, 460, 495, 495, 499, 512, 533, 540, 549, 566, 569, 571, 578, 578, 587, 604, 605, 606, 606, 608, 624, 628, 630, 648, 663, 672, 695, 696, 700, 708, 708, 722, 722, 724, 731, 737, 741, 746, 751, 758, 765, 767, 774, 778, 780, 792, 795, 807, 817, 818, 819, 838, 839, 844, 846, 848, 875, 882, 890, 892, 894, 908, 919, 940, 943, 973, 979, 990, 997, 1002, 1019, 1028, 1030, 1049, 1065, 1073], "frequencies_at_zone_boundary_cm-1": {"q = (0, 0, 1) ≡ (0, 1, 0)": [57, 103, 157, 172, 184, 194, 208, 220, 263, 268, 272, 314, 327, 339, 343, 347, 358, 374, 406, 427, 437, 455, 465, 503, 505, 517, 522, 545, 546, 550, 554, 580, 582, 585, 592, 597, 605, 613, 614, 620, 620, 622, 630, 640, 658, 671, 698, 700, 702, 703, 708, 715, 717, 725, 725, 732, 735, 739, 743, 746, 762, 766, 768, 776, 789, 793, 794, 802, 809, 819, 840, 840, 842, 843, 848, 871, 876, 889, 896, 901, 903, 905, 907, 949, 957, 964, 982, 1000, 1004, 1006, 1010, 1027, 1039, 1040, 1057, 1078], "q = (0, 1/2, 1/2)": [63, 99, 162, 168, 172, 193, 215, 237, 262, 266, 271, 272, 292, 309, 347, 355, 379, 386, 407, 412, 425, 429, 444, 449, 498, 516, 529, 547, 558, 574, 576, 582, 589, 589, 598, 609, 610, 610, 624, 630, 632, 635, 639, 646, 648, 650, 660, 685, 687, 690, 715, 721, 722, 729, 736, 738, 744, 747, 751, 766, 768, 773, 782, 785, 788, 790, 798, 801, 802, 808, 824, 836, 841, 850, 853, 853, 876, 878, 886, 898, 901, 912, 928, 932, 954, 960, 982, 991, 996, 1000, 1026, 1030, 1033, 1039, 1064, 1073], "q = (1/2, 0, 1/2)": [123, 123, 159, 171, 172, 187, 242, 256, 266, 272, 273, 310, 315, 338, 342, 358, 389, 402, 404, 422, 424, 451, 452, 494, 515, 518, 528, 530, 552, 562, 569, 577, 580, 584, 597, 603, 608, 614, 619, 627, 631, 641, 656, 659, 668, 670, 681, 684, 688, 697, 708, 709, 710, 712, 724, 733, 749, 754, 756, 760, 762, 770, 772, 776, 784, 786, 790, 797, 803, 805, 806, 811, 834, 843, 847, 855, 858, 858, 887, 897, 904, 911, 932, 936, 959, 975, 998, 998, 1012, 1013, 1018, 1024, 1028, 1036, 1066, 1071], "q = (1/2, 1/2, 0)": [125, 125, 164, 164, 179, 179, 252, 252, 256, 256, 300, 300, 315, 315, 351, 351, 387, 387, 421, 421, 448, 448, 473, 473, 495, 495, 547, 547, 561, 561, 573, 573, 587, 587, 603, 603, 620, 620, 625, 625, 630, 630, 654, 654, 663, 663, 674, 674, 688, 688, 694, 694, 721, 721, 742, 742, 749, 749, 752, 752, 771, 771, 780, 780, 783, 783, 794, 794, 804, 804, 820, 820, 831, 831, 840, 840, 858, 858, 892, 892, 897, 897, 941, 941, 976, 976, 994, 994, 1012, 1012, 1017, 1017, 1037, 1037, 1069, 1069]}, "dispersion_cm-1": {"(ζ, 0, 0)": {"ζ = 0": [0, 0, 0, 68, 163, 170, 171, 185, 200, 257, 259, 268, 328, 339, 353, 354, 360, "…", 1028, 1030, 1049, 1065, 1074], "ζ = 1/2*": [120, 130, 155, 158, 180, 188, 240, 246, 264, 275, 293, 308, 309, 317, 318, "…", 1020, 1035, 1039, 1068, 1070], "ζ = 1": [57, 103, 157, 172, 184, 194, 208, 220, 263, 268, 272, 314, 327, 339, 343, "…", 1027, 1039, 1040, 1057, 1078]}, "(0, ζ, 0)": {"ζ = 0": [0, 0, 0, 53, 114, 163, 170, 200, 205, 257, 259, 268, 328, 353, 354, 360, 398, "…", 1028, 1031, 1049, 1065, 1074], "ζ = 1/2*": [55, 101, 114, 143, 163, 171, 200, 211, 212, 260, 264, 268, 342, 342, 352, "…", 1029, 1033, 1046, 1061, 1076], "ζ = 1": [57, 103, 157, 172, 184, 194, 208, 220, 263, 268, 272, 314, 327, 339, 343, "…", 1027, 1039, 1040, 1057, 1078]}, "(0, 0, ζ)": {"ζ = 0": [0, 0, 0, 53, 114, 163, 170, 185, 218, 257, 268, 308, 328, 339, 353, 354, 360, "…", 1028, 1030, 1049, 1065, 1074], "ζ = 1/2*": [60, 100, 148, 163, 174, 200, 204, 212, 247, 263, 271, 299, 300, 322, 327, "…", 1030, 1034, 1039, 1064, 1074], "ζ = 1": [57, 103, 157, 172, 184, 194, 208, 220, 263, 268, 272, 314, 327, 339, 343, "…", 1027, 1039, 1040, 1057, 1078]}}, "density_of_states": {"bin_width_cm-1": 100, "percent_of_modes": [1, 6, 6, 7, 6, 11, 15, 19, 13, 8, 8]}, "mean_frequency_cm-1": 652, "mean_frequency_by_element_cm-1": {"Li": 195, "Al": 319, "B": 709}, "debye_temperature_of_the_mean_frequency_K": 1251, "widest_gap_cm-1": 8, "branch_groups": [{"branches": 94, "range_cm-1": [0, 1049], "kinetic_energy_percent": {"B": 87}}, {"branches": 2, "range_cm-1": [1057, 1078], "kinetic_energy_percent": {"B": 100}}], "zero_point_energy_meV_per_atom": 121.3, "vibrational_free_energy_meV_per_atom": {"50 K": 121, "100 K": 121, "200 K": 119, "298 K": 113, "600 K": 70, "1000 K": -34}, "vibrational_entropy_J_per_K_mol_atoms": {"50 K": 0.2, "100 K": 1.0, "200 K": 3.9, "298 K": 7.7, "600 K": 19.2, "1000 K": 30.2}, "isochoric_heat_capacity_J_per_K_mol_atoms": {"50 K": 0.5, "100 K": 2.1, "200 K": 7.0, "298 K": 12.1, "600 K": 20.1, "1000 K": 23.0}, "isochoric_specific_heat_at_298_K_J_per_g_K": 1.04, "mean_on_site_force_constant_N_per_m": {"Li": 18, "Al": 218, "B": 347}, "rms_displacement_along_one_axis_at_298_K_Å": {"Li": 0.221, "Al": 0.082, "B": 0.057}, "rms_displacement_along_one_axis_at_0_K_Å": {"Li": 0.122, "Al": 0.051, "B": 0.05}, "rms_displacement_by_axis_at_298_K_Å": {"Li": {"a": 0.307, "b": 0.187, "c": 0.133}, "Al": {"a": 0.071, "b": 0.063, "c": 0.105}, "B": {"a": 0.056, "b": 0.058, "c": 0.057}}}, "structure": {"cell": {"a": 5.84, "b": 10.319, "c": 8.12}, "sites": [["Li", "4e", 0, 0.25, 0.6493], ["Al", "4c", 0.25, 0.25, 0.25], ["B", "8h", 0, 0.0856, 0.1696], ["B", "8h", 0, 0.1498, 0.3802], ["B", "8h", 0, 0.1665, 0.9678], ["B", "16j", 0.1589, 0.0622, 0.8357], ["B", "16j", 0.2489, 0.0799, 0.0435]], "relaxed_in": "r²SCAN", "starting_structure": "a calculated one from the Materials Project"}, "ground_state": {"method": "r²SCAN", "program": "dft", "energy_above_hull_meV_per_atom": 0, "magnetic_order": "none"}, "notes_on_the_results": {"notes": ["The optical frequencies at Γ are without the shift of the longitudinal modes, which takes none above the highest.", "The zone's boundary is listed only where a wave doubles the cell. The softest mode there has 85% of its kinetic energy on Li and 15% on Al, and moves the atoms mostly along a. Li moves furthest."]}, "run_times": {"this_property": ["r²SCAN single point, 124 runs: from 8 s (32 atoms, 128 k-points) to 44 s (64 atoms, 64 k-points) on 16 vCPUs (AMD EPYC), summing to 51 min.", "r²SCAN DFPT permittivity and Born charges with their ground state (32 atoms, 72 k-points, further k-points of its own for the field's response): 15 s on 16 vCPUs (AMD EPYC).", "phonopy, phonon spectrum and thermal properties from given force constants (32 atoms): 20 s on 4 vCPUs (AMD EPYC).", "phonopy, phonon density of states from given force constants (32 atoms): 8 s on 4 vCPUs (AMD EPYC).", "phonopy, phonon dispersion from given force constants (32 atoms): 3 s on 4 vCPUs (AMD EPYC).", "Together these used 14 vCPU-hours."]}}